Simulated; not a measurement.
{"formula": "Cu2C4N2H4SI2", "space_group": "P-1", "property": "Bader charges", "method": {"name": "r²SCAN+rVV10, with Bader's analysis of the density", "program": "our DFT code", "known_error": "In our tests on over 100 crystals, our DFT code's and VASP's mean charges of an element differed by 0.01 e in the median, and by about 0.3 e at most, in perchlorates, where our DFT code's match a calculation with all the electrons."}, "notes": ["Sites are numbered by element in the order of the structure's list, and are given only where an element's atoms differ by 0.05 e or more.", "A Bader charge is not an oxidation state: in a salt it's usually smaller, and in an alloy it also counts how the atoms share the space.", "Our own script averages the atoms' charges, and gives any maximum of the density on a bond between two like atoms of a non-metal or metalloid to those atoms.", "The values leave out spin–orbit coupling.", "The remaining notes are on the crystal's structure and ground state.", "r²SCAN binds monovalent Cu in halides too weakly against divalent Cu and the metal, by 0.3 to 0.5 eV for each Cu atom in our tests against measurement. So it makes the real CuCl, CuBr and CuI unstable, and halides with less Cu too stable.", "r²SCAN+rVV10 puts Cu's and Ag's filled d levels too high, so such a compound's gap is typically 0.6 to 1.1 eV too narrow, and can close."], "structure": {"cell": {"a": 7.259, "b": 7.898, "c": 8.647, "alpha": 98.1, "beta": 100.81, "gamma": 109.97}, "sites": [["Cu", "2i", 0.0922, 0.2268, 0.0476], ["Cu", "2i", 0.1578, 0.581, 0.1144], ["C", "2i", 0.295, 1.0006, 0.5833], ["C", "2i", 0.3035, 0.8405, 0.622], ["C", "2i", 0.3913, 0.9838, 0.1731], ["C", "2i", 0.4558, 0.1644, 0.6648], ["N", "2i", 0.3887, 0.8258, 0.2181], ["N", "2i", 0.4605, 0.8527, 0.739], ["H", "2i", 0.1724, 0.9996, 0.4898], ["H", "2i", 0.1936, 0.7029, 0.5642], ["H", "2i", 0.464, 0.2941, 0.6327], ["H", "2i", 0.4677, 0.7347, 0.7701], ["S", "2i", 0.2253, 0.9897, 0.009], ["I", "2i", 0.1955, 0.4199, 0.8371], ["I", "2i", 0.2172, 0.3778, 0.3492]], "relaxed_in": "r²SCAN+rVV10", "starting_structure": "a measured one from the Crystallography Open Database"}, "values": {"mean_charges_e": {"Cu": 0.45, "C": 0.45, "N": -1.3, "H": 0.22, "S": -0.05, "I": -0.47}, "charges_of_unlike_sites_e": {"C1": 0.05, "C2": 0.47, "C3": 0.76, "C4": 0.53, "H1": 0.11, "H2": 0.16, "H3": 0.13, "H4": 0.48, "I1": -0.42, "I2": -0.52}, "mean_basin_volumes_Å3": {"Cu": 13.9, "C": 9.3, "N": 12.9, "H": 5.1, "S": 24.0, "I": 43.7}}, "ground_state": {"method": "r²SCAN+rVV10", "program": "our DFT code", "energy_above_hull_meV_per_atom": 192, "magnetic_order": "none"}, "run_times": {"this_property": ["Our DFT code, r²SCAN+rVV10 single point with Bader charges (30 atoms, 96 k-points): 39 s on 16 vCPUs (AMD EPYC)."]}}